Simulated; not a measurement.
{"formula": "Ba2AuP3", "space_group": "Fmmm", "property": "magnetic ground state among collinear orders", "method": {"name": "r²SCAN+rVV10", "program": "dft", "known_error": "On metals with no moment on V to Ni or in an f shell in our tests, it told rightly whether a magnet has a net moment or is an antiferromagnet in 4 of 7, gave moments to 7 of 18 that have no magnetic order, and made weak magnets' moments several times too large. Its competing phases and elements may have used any of our builds. Put on one zero, their energies agreed within 0.13 meV per atom in nine of ten, but about one magnetic run in fifty ended in another state."}, "notes": ["The moments are spins alone, and a site's is that within a sphere whose radius is about 0.4 of its atom's shortest bond.", "A label such as P1 counts that element's sites, in the structure's order.", "The values with spin–orbit coupling rest on a further run, with no atom moved and the spins started along c. All the others leave it out."], "caution": "Some of these results are doubtful; see the notes after them.", "values": {"magnetic_order": "antiferromagnetic", "kind_of_order_is_decided_in_this_method": false, "net_moment_μB_per_formula_unit": 0.0, "site_moments_μB": {"Au": [0.05, -0.05], "P1": [0.17, -0.17], "P2": [0.03, -0.03]}, "with_spin_orbit": {"sizes_of_spin_moments_μB": {"P": {"from": 0.04, "to": 0.19}}}, "without_it_on_the_same_k_points": {"sizes_of_spin_moments_μB": {"P": {"from": 0.04, "to": 0.2}}}, "list_of_orders": [{"order": "the ground state's order (spins opposed in all of the P1–P1 pairs at 4.87 Å)", "energy_meV_per_magnetic_atom": -0.4}, {"order": "parallel spins (0.1 μB on P)", "energy_meV_per_magnetic_atom": 0}, {"order": "no moments", "energy_meV_per_magnetic_atom": 13.6}]}, "structure": {"cell": {"a": 8.813, "b": 9.539, "c": 15.068}, "sites": [["Ba", "8f", 0.25, 0.25, 0.25], ["Ba", "8g", 0.2135, 0, 0], ["Au", "8i", 0, 0, 0.337], ["P", "8i", 0, 0, 0.1809], ["P", "16m", 0, 0.207, 0.4293]], "relaxed_in": "r²SCAN+rVV10", "starting_structure": "a calculated one from the Alexandria database"}, "ground_state": {"method": "r²SCAN+rVV10", "program": "dft", "energy_above_hull_meV_per_atom": 121}, "notes_on_the_results": {"notes": ["By their coarse meshes of k-points, the list's energies can be several meV off.", "Another structure of this formula, one built by analogy with a form of Ba₂PdP₃, in space group P2_1/c, lies 121 meV per atom below the crystal.", "The magnetic order is undecided, since the lowest states are too close to rank with confidence. One of them has a net moment of 0.4 μB per formula unit, and the values are for another. Spins are opposed in all of the P1–P1 pairs at 4.87 Å and in none at 5.20 Å. The spins form alternating (100) layers, 4.4 Å apart. Only some starts reach its moments, and DFT often gives such a metal moments that the real one lacks, so this one's may not be real.", "This is the lowest state found from 11 collinear starts. The list's distances and energies, per magnetic atom, are from rougher runs with fewer k-points, on the structure relaxed from parallel spins. With the full k-points, and relaxed only where that promised a gain, this state lies 2.4 meV per magnetic atom below parallel spins. Relaxing this order promised next to no gain, so its structure is the one to which the parallel start relaxed. The atoms that count as magnetic here are 1/3 of the P."]}}